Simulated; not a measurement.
{"formula": "LiFePO4", "space_group": "Pnma", "property": "relaxed structure and ground state", "method": {"name": "revPBE", "program": "dft", "in_general": "The crystal is relaxed with density functional theory in a plane-wave PAW code, using revPBE, a GGA functional, with spin. DFT starts from a learned potential's guess (PET-MAD or PET-OMat) where that lies near the starting structure, and from the starting structure too where the guess goes far. A few collinear magnetic orders are tried wherever a moment survives, and the relaxation keeps the starting symmetry unless such an order lowers it. All this is at 0 K, for perfectly ordered crystals, without zero-point energy, spin–orbit coupling, a Hubbard U or long-range dispersion forces."}, "values": {"volume_Å3_per_atom": 11.01, "density_g_per_cm3": 3.4, "formation_energy_eV_per_atom": -1.808, "band_gap_eV": 0.59, "least_direct_gap_eV": 0.59, "magnetic_order": "antiferromagnetic", "net_spin_moment_μB_per_formula_unit": 0.0, "largest_atomic_spin_moment_μB": 3.34}, "structure": {"cell": {"a": 10.558, "b": 6.098, "c": 4.79}, "sites": [["Li", "4a", 0, 0, 0], ["Fe", "4c", 0.2162, 0.25, 0.478], ["P", "4c", 0.4036, 0.25, 0.9227], ["O", "4c", 0.0399, 0.25, 0.7051], ["O", "4c", 0.4031, 0.25, 0.2447], ["O", "8d", 0.1674, 0.5462, 0.2915]], "relaxed_in": "revPBE", "starting_structure": "a measured one from the Crystallography Open Database", "before_relaxation": {"space_group": "Pnma", "cell": {"a": 10.336, "b": 6.006, "c": 4.693}, "sites": [["Li", "4a", 0, 0, 0], ["Fe", "4c", 0.2178, 0.25, 0.4749], ["P", "4c", 0.4051, 0.25, 0.9184], ["O", "4c", 0.0426, 0.25, 0.7055], ["O", "4c", 0.4029, 0.25, 0.2431], ["O", "8d", 0.1657, 0.5468, 0.285]]}}, "measured": ["Measured at 293 K: a = 10.336 Å, b = 6.006 Å and c = 4.693 Å (Janssen et al., Chemistry of Materials, 2013; COD 4001845). The relaxed volume is 5.9% larger. In the measured cell, the relaxed fractional coordinates put every atom within 0.04 Å of its measured place."], "notes_on_the_results": {"notes": ["Relaxed LiFePO₄: space group Pnma, 28 atoms in the primitive cell, 11.01 Å³ per atom, 3.40 g/cm³", "Neighbours: Li has 6 O (2 at 2.12, 2 at 2.21 and 2 at 2.27 Å) [LiO₆ octahedron, angles 70 to 110°]. Fe has 6 O at 2.08 to 2.30 Å [FeO₆ octahedron, uneven bonds, angles 65 to 121°]. P has 4 O (1 at 1.54, 1 at 1.56 and 2 at 1.58 Å). O1 has 1 P at 1.56 Å, 2 Li at 2.12 Å and 1 Fe at 2.16 Å. O2 has 1 P at 1.54 Å, 2 Li at 2.21 Å and 1 Fe at 2.27 Å. O3 has 1 P at 1.58 Å, 2 Fe at 2.08 and 2.30 Å and 1 Li at 2.27 Å. The shortest Li–Li distance is 3.05 Å, Li–Fe 3.36 Å and Fe–Fe 3.94 Å.", "Formation energy: −1.808 eV per atom, from bcc Li (space group Im-3m), ferromagnetic bcc Fe (space group Im-3m), black P (space group Cmce; measured enthalpies usually start from red P or else from white P, which lies higher) and O₂ molecules.", "Magnetism: antiferromagnetic, with no net moment. Spins are opposed in all of the Fe–Fe pairs at 3.94 Å and in none at 4.79 Å. The spins form alternating (010) layers, 3.0 Å apart. The moments within atomic spheres, whose radii are about 0.4 of each atom's shortest bond and so grow with it, are Fe ±3.34 μB.", "This is the lowest state found from 14 collinear starts. On the structure relaxed from parallel spins, rougher runs with fewer k-points give the states these energies in meV per Fe, by the share of Fe–Fe pairs that are opposed: this order (all at 3.94 Å, all at 5.49 Å and none at 5.71 Å), −23; all at 3.94 Å, none at 5.49 Å and all at 5.71 Å, −17.2; half at 3.94 Å, half at 5.49 Å and none at 5.71 Å, −16.9; half at 3.94 Å, half at 5.49 Å and half at 5.71 Å, −16.6; parallel, 0. With the full k-points, and relaxed only where that promised a gain, this state lies 23 meV per Fe below parallel spins. Relaxing this order promised next to no gain, so its structure is the one to which the parallel start relaxed. The list leaves out further states, from −16.3 up.", "Band gap (revPBE): 0.59 eV, direct, at the zone-boundary point k = (0, 0.5, 0.5). Here k is in the reciprocal axes of the conventional cell."]}, "run_times": {"this_calculation": ["The learned potential PET-OMat, first guess at the structure, which DFT may not use (28 atoms): 9 s on 4 vCPUs (Intel Xeon).", "revPBE single point, 9 runs (28 atoms): from 4 s (40 k-points, light settings) to 74 s (40 k-points, spin-polarised, light settings) on 4 vCPUs, summing to 4.5 min.", "revPBE single point, 11 runs (spin-polarised): from 9 s (56 atoms, 20 k-points, light settings) to 41 s (28 atoms, 120 k-points) on 16 vCPUs, summing to 3.0 min.", "revPBE relaxation (28 atoms, 90 k-points, spin-polarised, 9 steps): 64 s on 16 vCPUs (AMD EPYC).", "revPBE single point with band energies, 2 runs (28 atoms, 120 k-points, spin-polarised): 35 s (bands at 22 k-points) and 48 s (bands at 103 k-points) on 16 vCPUs (AMD EPYC).", "Together these used 1.8 vCPU-hours."]}}